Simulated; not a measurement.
{"title": "Diffusion of Ni through IrSi, by Ir vacancies", "series": ["Guests in IrSi, on the Ir site", "Ni in silicides, on a metal's site"], "method": "Plane-wave PAW DFT in our DFT code, in a neutral periodic cell of the ideal crystal, of fixed size, at 0 K, with no zero-point energy or spin–orbit coupling. The learned potential PET-OMat-S 1.0 proposed starting structures, and gives none of the values. r²SCAN relaxed them with quicker settings: a 2×2×2 k-mesh, a smearing of 0.2 eV, coarser grids, larger cores for a host's late metals, and plane waves that fade out around 390 eV. r²SCAN's energies are single points at those structures, on a 6×6×5 mesh (interpolated from a coarser one) with that cutoff at 570 eV and a search for lower electronic and magnetic states, and are extrapolated from a smearing of 0.1 eV to none. PBEsol, RPBE and optB86b-vdW gave single points on the coarse mesh, with spin only where r²SCAN has moments and with those structures stretched to each one's own lattice, and take r²SCAN's correction for the mesh.", "search": "The potential found 17 forms and tried 101 paths between them. r²SCAN then made 16 relaxations, screened the saddles that could matter by single points, and made 18 climbing-image elastic bands, from bent starts. No saddle's vibrations were calculated. The search allows one vacancy, within 5.1 Å of the guest, and at most one host atom on a wrong site, so it leaves out clusters of vacancies. This is diffusion through the perfect lattice, while in a real film grain boundaries are often much faster.", "definitions": "The migration barrier is the highest saddle of the lowest path found on which the guest can travel without end, over the defect's lowest form. The pair has to travel as a whole, so the vacancy must also get round the guest, or leave it and come back. A binding energy is positive where the two attract. The activation energies are the highest saddle over the lone guest on its site, with and without the cost of making the vacancy, and hold at low temperature while few guests are paired. But where a vacancy costs less than the binding energy, most guests on these sites are paired in equilibrium, so the one with equilibrium vacancies counts from the pair, and equals the migration barrier. Clusters aren't allowed for. A guest that prefers another sort of site has to pay that difference too. A removed host atom goes to a reservoir at either of two limits. Each is where the host meets that pure element (face-centred cubic Ir; diamond-cubic Si) or, if that comes first, where the other element's vacancies cost nothing. Each method has its own limits, which are named as in r²SCAN. These are outer bounds, which ignore antisites, the host's other compounds and any that the guest would form. A relaxation volume is by how much the defect would swell the crystal at a fixed shape (which the bulk modulus also assumes), and directions are on the conventional cell's three axes.", "known_errors": "Against measurements, the main method's activation energies with equilibrium vacancies, taken at a pure element's chemical potential or midway between the two and not at these records' narrower limits, were 51% off on average (2.25 eV, and at worst 101% too high, for Mo in MoSi₂) for 10 cases in TiC, ZrC, NbC, NiAl, MoSi₂, TiSi₂, CoSi₂ and TiN, and 9 were too high. That misses our mark for the values. The other functionals erred alike. The cell's size and the search's limits explain a part. The rest, which wasn't tested, is probably that real samples are off stoichiometry, and diffuse by clusters of defects or along boundaries. So diffusion in a real film may be many decades faster. The barrier wasn't checked apart from the other terms. In tests, a final mesh 1.6 times as dense moved 9 barriers by 0.01 eV on average (0.4% of their size, and 0.03 eV at most), and 21 vacancies' formation energies by 0.03 eV on average (1.4% of their size, and 0.13 eV at most). Cells of twice the size moved 14 barriers by 0.09 eV on average (3.0% of their size, and 0.39 eV at most), and 12 vacancies' formation energies by 0.07 eV on average (2.3% of their size, and 0.29 eV at most). VASP in our DFT code's place moved 7 barriers by 0.01 eV on average (0.3% of their size, and 0.02 eV at most), and 4 vacancies' formation energies by 0.01 eV on average (0.3% of their size, and 0.02 eV at most). The search can miss a lower path or form. Of 53 routes that a test searched again, twice as hard and with other potentials, 4 ended with a saddle or a resting form over 0.1 eV lower, and 2 with one that much higher, by up to 23% of the barrier. Binding energies are less sure in proportion. The denser mesh moved 7 of them by 0.03 eV on average (9% of their size, and 0.06 eV at most), and the larger cells moved 10 by 0.04 eV (10%, and 0.14 eV at most).", "doubts": ["Some of these results are doubtful; see the notes after them."], "host": {"name": "IrSi", "structure": "MnP type", "space_group": "Pnma (62)", "r²SCAN lattice constants, Å": [5.54, 3.259, 6.265], "r²SCAN bulk modulus, GPa": 242, "supercell": "96 sites, at least 11.61 Å from their images", "formation energy, eV per atom": {"r²SCAN": -0.73, "PBEsol": -0.73, "RPBE": -0.66, "optB86b-vdW": -0.65}, "r²SCAN mean Bader charges, e": {"Ir": -1.32, "Si": 1.32}, "r²SCAN chemical potentials, in eV from the pure elements'": {"Ir-rich": {"Ir": 0.0, "Si": -1.46}, "Si-rich": {"Ir": -1.46, "Si": 0.0}}}, "values": {"migration barrier, eV": {"r²SCAN": 3.03, "PBEsol": 3.06, "RPBE": 2.73, "optB86b-vdW": 2.72}, "vacancy's formation energy, eV": {"against pure Ir": {"r²SCAN": 1.83, "PBEsol": 1.8, "RPBE": 1.65, "optB86b-vdW": 1.65}, "Ir-rich": {"r²SCAN": 1.83, "PBEsol": 1.8, "RPBE": 1.65, "optB86b-vdW": 1.65}, "Si-rich": {"r²SCAN": 0.37, "PBEsol": 0.34, "RPBE": 0.32, "optB86b-vdW": 0.36}}, "activation energy with equilibrium vacancies, eV": {"Ir-rich": {"r²SCAN": 4.84, "PBEsol": 4.83, "RPBE": 4.36, "optB86b-vdW": 4.36}, "Si-rich": {"r²SCAN": 3.37, "PBEsol": 3.38, "RPBE": 3.04, "optB86b-vdW": 3.06}}, "binding energy of the lowest pair, eV": {"r²SCAN": 0.03, "PBEsol": 0.03, "RPBE": 0.01, "optB86b-vdW": 0.01}, "activation energy at a fixed concentration of vacancies, eV": {"r²SCAN": 3.01, "PBEsol": 3.03, "RPBE": 2.72, "optB86b-vdW": 2.7}, "r²SCAN binding energy of a pair 4.48 Å apart, partly with the quicker settings, eV": 0.02, "the path's highest hop that moves the guest": {"in which": "the guest moves 3.12 Å", "its top over the lowest pair, eV": {"r²SCAN": 2.52, "PBEsol": 2.51, "RPBE": 2.28, "optB86b-vdW": 2.36}}, "directions": "That barrier is for travel along [0 1 0] or any equivalent. A vacancy that goes further than 5.1 Å from the guest wasn't tried, and might open more directions at that barrier.", "migration barrier within the (1 0 0) plane or any equivalent (an upper bound), eV": {"r²SCAN": 3.08, "PBEsol": 3.12, "RPBE": 2.73, "optB86b-vdW": 2.75}, "migration barrier in all three dimensions (an upper bound), eV": {"r²SCAN": 3.2, "PBEsol": 3.12, "RPBE": 2.82, "optB86b-vdW": 2.85}, "agreement": "r²SCAN, PBEsol, RPBE and optB86b-vdW put the migration barrier from 2.72 to 3.06 eV, a spread of 11% of r²SCAN's value."}, "rates": {"about": "Each is log₁₀ of a rate in s⁻¹, as ν exp(−E/kT) with that functional's energy. ν is 2.9 THz, the frequency in a sine-shaped well of the limiting hop's r²SCAN height, length and mass. That leaves out the entropy and the number of equivalent hops, which can add two or more decades, and an error of 0.1 eV is 0.75 decades at 400 °C.", "one pair's passages over the highest saddle": {"100 °C": {"r²SCAN": -28.5, "PBEsol": -28.9, "RPBE": -24.4, "optB86b-vdW": -24.2}, "400 °C": {"r²SCAN": -10.2, "PBEsol": -10.5, "RPBE": -8.0, "optB86b-vdW": -7.9}, "800 °C": {"r²SCAN": -1.8, "PBEsol": -1.9, "RPBE": -0.4, "optB86b-vdW": -0.3}}}, "the lowest form, in r²SCAN": {"form": "The guest is on a site of Ir, 0.03 Å from its centre. Empty site: Ir (4.3 Å from the guest).", "guest's nearest atoms' distances, Å": {"Si": [2.34, 2.38, 2.38, 2.39, 2.56, 2.57], "Ir": [2.74, 2.75, 2.92, 3.03]}, "guest's Bader charge, e": -0.18, "guest's Bader volume, Å³": 11.8, "guest's moment, μB": 0.0, "relaxation volume, Å³": -7.5, "atoms around the guest (x y z from it, Å)": "Si -0.99 -1.62 1.38; Si 0.97 0.04 2.17; Si -1.06 1.67 1.33; Si -1.73 -0.03 -1.65; Si 1.76 1.63 -0.88; Si 1.75 -1.66 -0.89; Ir 2.69 -0.02 0.51; Ir -2.69 0.01 0.56; Ir 0.01 1.47 -2.52; Ir 0.00 -1.63 -2.55; Ir 0.00 -3.29 -0.02; Ir -0.07 3.32 -0.04"}, "the highest saddle, in r²SCAN": {"on a hop in which": "an atom of Ir moves 2.93 Å", "that atom's nearest atoms' distances, Å": {"Si": [2.3, 2.31, 2.4, 2.57], "Ni": [2.65]}, "guest's nearest atoms' distances, Å": {"Si": [2.25, 2.36, 2.39, 2.4, 2.42, 2.84], "Ir": [2.65, 2.74, 2.77]}, "guest's Bader charge, e": -0.22, "guest's Bader volume, Å³": 11.5, "guest's moment, μB": 0.0, "relaxation volume, Å³": -2.0, "atoms around the guest (x y z from it, Å)": "Si -1.02 1.38 1.45; Si -1.59 -0.30 -1.72; Si -0.96 -1.84 1.17; Si 0.98 -0.23 2.18; Si 1.74 1.40 -0.94; Ir -0.34 -2.30 -1.28; Ir 2.69 -0.17 0.51; Ir -2.71 -0.21 0.53; Si 1.88 -2.01 -0.69; Ir -0.02 1.35 -2.60; Ir -0.01 2.96 -0.06"}, "path": {"about": "Energies here are r²SCAN's with the quicker settings, over form A, which is the lowest with the final ones. These hops can be repeated without end, and each round advances the guest by 1.63 Å along [0 1 0] on average.", "forms": {"A": {"energy, eV": 0.0, "form": "The guest is on a site of Ir, 0.03 Å from its centre. Empty site: Ir (4.3 Å from the guest)."}, "B": {"energy, eV": 0.26, "form": "The guest is on a site of Ir, 0.06 Å from its centre. Empty site: Ir (3.0 Å from the guest)."}, "C": {"energy, eV": 0.34, "form": "The guest is on a site of Ir, 0.07 Å from its centre. Empty site: Ir (3.2 Å from the guest)."}}, "hops": [{"from": "B", "to": "B", "in which": "the guest moves 3.02 Å", "top, eV": 2.37}, {"from": "B", "to": "C", "in which": "an atom of Ir moves 2.93 Å", "top, eV": 3.05}, {"from": "C", "to": "C", "in which": "the guest moves 3.12 Å", "top, eV": 2.52}, {"from": "C", "to": "B", "in which": "an atom of Ir moves 2.93 Å", "top, eV": 3.05}]}, "notes_on_the_results": {"doubts": ["A host atom's hop limits the path, and atoms can take wrong sites well under its top. Cycles with two host atoms on wrong sites weren't tried, so the barrier is an upper bound."]}, "run_times": ["r²SCAN relaxation of the perfect supercell, in our DFT code (96 atoms): 40 s on 16 vCPUs (AMD EPYC).", "r²SCAN single points at the full cutoff, on the fine mesh with a search for lower electronic states, and on the coarse mesh, in our DFT code, 12 runs (95 to 96 atoms): 29 to 47 s each on one H100.", "single points in PBEsol, RPBE, optB86b-vdW, in our DFT code, 4 runs (95 to 96 atoms): 10 to 46 s each on one H100.", "relaxations of a reference crystal or molecule in each functional, in our DFT code, 8 runs (1 to 8 atoms): 8 to 105 s each on 8 vCPUs (AMD EPYC).", "a search for forms and paths with the learned potential PET-OMat-S 1.0, which only proposes structures (95 atoms): 653 s on 8 vCPUs (Intel Xeon).", "a stretch of the search for the lowest path, which is many r²SCAN relaxations and elastic bands, in our DFT code (95 atoms): 307 s on one H100.", "a search for single sites' forms with the learned potential PET-OMat-S 1.0, which only proposes structures, 2 runs (95 to 96 atoms): 59 to 237 s each on 4 vCPUs (Intel Xeon).", "r²SCAN relaxations of one site, in our DFT code, 2 runs (95 to 96 atoms): 61 to 103 s each on 8 vCPUs (AMD EPYC, AMD EPYC 9755)."]}